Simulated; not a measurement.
{"property": "core-level binding energies and their shifts (XPS)", "surface": "Ir(111), with a quarter layer of O in fcc hollows (2×2)", "species": "What this step leaves on the surface.", "step": "Dissociative adsorption, on Ir(111), with a quarter layer of O in fcc hollows (2×2): Pt(MeCp)Me₃ dissociates at a C–H bond of the ring's methyl", "equation": "Pt(MeCp)Me₃ → C₉H₁₅Pt* + H*", "notation": "A star marks what is bound to the surface. MeCp is methylcyclopentadienyl and Me is methyl.", "molecules": ["Pt(MeCp)Me₃, trimethyl(methylcyclopentadienyl)platinum"], "structure_from": "r²SCAN+rVV10 in our DFT code relaxed it, after a search with a learned potential. In that functional the step's energy is -1.42 eV, where a negative one is downhill. That doesn't show that the step occurs, and the product may have lower forms.", "series": ["Core levels after a step on several surfaces: Pt(MeCp)Me₃ dissociates at a C–H bond of the ring's methyl, changing the surface"], "slab": "The slab was cut from the bulk crystal, with 4 atomic layers. The lowest 2 are held at the bulk's places. Here its cell has 64 Ir, 4 O, Pt, 9 C and 16 H in all, on 1.02 nm², which makes 0.98 of the added species per nm².", "definition": "A binding energy is the energy that takes one electron out of that atom's core shell, with the other electrons relaxed and the nuclei held, as in the main line of an X-ray photoelectron spectrum (XPS). It counts from the Fermi level. For a shift from a gas, the clean face's work function is added. A shift is this line less the other, so that a positive one is a higher binding energy. Its initial-state part is the change in the depth of the shell's Kohn–Sham level without a hole, and its final-state part is the rest, which is negative where the hole is better screened. Satellites, multiplets and vibrations are left out.", "method": "Plane-wave PAW DFT in VASP 6.6.1, in r²SCAN, RPBE and PBEsol, all on that one structure, with a cutoff of 450 eV, real-space projectors, Gaussian smearing of 0.15 eV, a shifted 3×3 mesh, and the Coulomb kernel cut off across the vacuum. The PAW files are Ir, O, Pt, C and H. Each energy is the difference of two self-consistent total energies, with and without the hole (ΔSCF). The hole is spherical and has no spin, and the rest of the core is frozen. The runs have no spin. The electron goes to the Fermi level. Our own classical correction, for a charge and its mirror image with the calculated dipole, takes out the repulsion of the hole's periodic images. Charges are Bader's, from critic2, and count the hole's own. They're only a rough guide to a shift, since a hole makes its atom's basin swell, and the border between two atoms of one element moves easily. So a species' gain of Bader electrons overstates what the hole draws from the slab, most of all where its atom is bonded to the surface. A bond here is a distance within about 0.4 Å of the sum of two covalent radii.", "scale": "The calculation gives only differences, so each functional is made to match one measured line of each element, which no shift depends on: Pt 4f7/2 at 71.07 eV from the Fermi level in platinum (as given by NIST Technical Note 1289); C 1s at 290.84 eV in CH4 gas (as given by Wang and Chong, 2025); Ir 4f7/2 at 60.8 eV from the Fermi level in iridium (as given by the X-Ray Data Booklet).", "known_errors": "Our lab check was on faces of metals, clean and with atoms or small molecules. r²SCAN missed 19 measured shifts of the substrate's own top atoms by 0.07 eV on average, or 20% of their mean size (RPBE by 0.06 eV and PBEsol by 0.06 eV), and by 0.1 at most, and had the right sign in 15 of the 15 of 0.2 eV or more. It missed 34 binding energies by 0.20 eV on average, or 0.05% (RPBE by 0.26 eV and PBEsol by 0.27 eV), and by 0.7 at most. In a change of those from one species or surface to another it missed by 0.29 eV, or 23% of the changes' mean size. That met our own marks. It had no case like this one, with such a species on this sort of substrate, so these values' errors may be larger. A transition metal's own line in a compound is less sure: r²SCAN missed 6 measured shifts of Ti, Cr, Fe and Co between gases by 0.45 eV on average, or 18% (HSE06 by 0.30 eV). The scale of Pt is set in a metallic crystal, and carries over to other materials less well. On such scales r²SCAN's binding energies of gases were off from measurements by -0.1 to +0.1 eV for Sn, -1.2 to -0.3 eV for Ti, -1.1 to -0.3 eV for Cr, +0.3 to +0.4 eV for Fe and +0.2 to +0.9 eV for Co (at most 0.3%), and no other element was tested. A distance between such a line and another element's has that error too, and shifts between like compounds should be surer. On the molecules by which we chose the PAW files, r²SCAN's shifts differed on average from those of all-electron PySCF, whose whole core relaxes, by 0.03 eV for Pt (2%; 3 molecules; 0.05 eV in the final-state part alone) and 0.05 eV for C (1%; 10 molecules; 0.03 eV in the final-state part alone). No all-electron calculation has tested the frozen core of Ir. In tests on Al, Cu or Ru, a line moved by 0.02 eV on average and 0.07 at most with the holes twice as far apart, at the same coverage (6 holes, in PBEsol); by 0.01 eV on average and 0.02 at most with a finer k-mesh (6 holes, in PBEsol); by 0.04 eV on average and 0.14 at most with a cutoff of 600 eV and exact projectors (6 holes, in r²SCAN). At the top of a tall species the holes' distance moved one by 0.11 eV. No thicker slab of a metal was tested. No shift of a surface species from a free molecule was checked against measurements, and such a one also has the error of the face's vacuum level. The lines are for this coverage, and include the field of the species in the other cells. In three PBEsol tests outside metals, a quarter of the coverage moved a line by 0.14 to 0.37 eV, or 14 to 27% of the species' change to the vacuum level. A line also depends on its structure: bonds 0.02 Å shorter moved one molecule's Hf 4f by 0.22 eV.", "substrate": {"about": "Its own lines are of a hole in a supercell of 64 atoms of the bulk crystal, at the slab's calculated lattice. The scales' crystals have lattices of their own, so even a pure metal's line can differ a little from the one that sets its scale.", "binding_energy_eV": {"Ir 4f7/2": {"r²SCAN": 60.81, "RPBE": 60.81, "PBEsol": 60.81}}, "clean_face's_work_function_eV": {"r²SCAN": 5.71, "RPBE": 5.47, "PBEsol": 5.73}, "work_function_with_the_species_in_r²SCAN_eV": 4.17}, "lines": [{"line": "Pt 4f7/2", "atom": "Pt1", "which_is": "Pt in C9H15Pt, bonded to 8 C", "atoms_like_it_with_itself": 1, "bond_lengths_ang": {"C": "2.05 to 2.43"}, "height_over_the_clean_face's_outermost_heavy_atom_ang": 3.5, "binding_energy_eV": {"r²SCAN": 73.39, "RPBE": 73.17, "PBEsol": 73.05}, "shifts": [{"from": "free Pt(MeCp)Me3's Pt bonded to 8 C", "eV": {"r²SCAN": 0.1, "RPBE": -0.08, "PBEsol": 0.08}, "initial-state_part_in_r²SCAN_eV": 2.09, "final-state_part_in_r²SCAN_eV": -1.99}], "in_r²SCAN": {"bader_charge_without_and_with_the_hole_e": [0.49, 0.45], "species'_gain_of_bader_electrons_with_the_hole": 0.8, "correction_for_the_hole's_images_already_included_eV": -0.03}}, {"line": "C 1s", "atom": "C2", "which_is": "C in C9H15Pt, bonded to H, 2 C and Pt, and to Ir of the surface", "atoms_like_it_with_itself": 1, "bond_lengths_ang": {"H": [1.1], "C": [1.47, 1.48], "Pt": [2.43], "surface Ir": [2.24]}, "height_over_the_clean_face's_outermost_heavy_atom_ang": 1.1, "binding_energy_eV": {"r²SCAN": 284.29, "RPBE": 284.36, "PBEsol": 284.44}, "shifts": [{"from": "free Pt(MeCp)Me3's C bonded to H, 2 C and Pt (the mean of 2 such atoms, at 289.99 eV in r²SCAN)", "eV": {"r²SCAN": 0.01, "RPBE": -0.1, "PBEsol": 0.05}, "initial-state_part_in_r²SCAN_eV": 2.04, "final-state_part_in_r²SCAN_eV": -2.03}], "in_r²SCAN": {"bader_charge_without_and_with_the_hole_e": [-0.17, -1.14], "species'_gain_of_bader_electrons_with_the_hole": 0.71, "correction_for_the_hole's_images_already_included_eV": -0.02}}, {"line": "C 1s", "atom": "C3", "which_is": "C in C9H15Pt, bonded to 2 H and C, and to Ir of the surface", "atoms_like_it_with_itself": 1, "bond_lengths_ang": {"H": [1.09, 1.09], "C": [1.47], "surface Ir": [2.14]}, "height_over_the_clean_face's_outermost_heavy_atom_ang": 1.1, "binding_energy_eV": {"r²SCAN": 283.54, "RPBE": 283.63, "PBEsol": 283.7}, "shifts": [{"from": "free Pt(MeCp)Me3's C bonded to 3 H and C", "eV": {"r²SCAN": -1.56, "RPBE": -1.64, "PBEsol": -1.37}, "initial-state_part_in_r²SCAN_eV": 1.6, "final-state_part_in_r²SCAN_eV": -3.16}], "in_r²SCAN": {"bader_charge_without_and_with_the_hole_e": [-0.1, -1.07], "species'_gain_of_bader_electrons_with_the_hole": 0.78, "correction_for_the_hole's_images_already_included_eV": -0.01}}, {"line": "C 1s", "atom": "C4", "which_is": "C in C9H15Pt, bonded to 3 C and Pt", "atoms_like_it_with_itself": 1, "bond_lengths_ang": {"C": [1.4, 1.47, 1.48], "Pt": [2.38]}, "height_over_the_clean_face's_outermost_heavy_atom_ang": 1.5, "binding_energy_eV": {"r²SCAN": 284.53, "RPBE": 284.54, "PBEsol": 284.67}, "shifts": [{"from": "free Pt(MeCp)Me3's C bonded to 3 C and Pt", "eV": {"r²SCAN": -0.29, "RPBE": -0.44, "PBEsol": -0.27}, "initial-state_part_in_r²SCAN_eV": 1.84, "final-state_part_in_r²SCAN_eV": -2.13}], "in_r²SCAN": {"bader_charge_without_and_with_the_hole_e": [-0.06, -1.19], "species'_gain_of_bader_electrons_with_the_hole": 0.75, "correction_for_the_hole's_images_already_included_eV": -0.02}}, {"line": "C 1s", "atom": "C5", "which_is": "C in C9H15Pt, bonded to H, 2 C and Pt", "atoms_like_it_with_itself": 3, "bond_lengths_ang": {"H": [1.08], "C": [1.39, 1.44], "Pt": [2.34]}, "height_over_the_clean_face's_outermost_heavy_atom_ang": 2.4, "binding_energy_eV": {"r²SCAN": 284.55, "RPBE": 284.56, "PBEsol": 284.63}, "shifts": [{"from": "free Pt(MeCp)Me3's C bonded to H, 2 C and Pt (the mean of 2 such atoms, at 290.23 eV in r²SCAN, which lie from 290.20 to 290.27)", "eV": {"r²SCAN": 0.03, "RPBE": -0.13, "PBEsol": 0.02}, "initial-state_part_in_r²SCAN_eV": 1.84, "final-state_part_in_r²SCAN_eV": -1.81}], "in_r²SCAN": {"bader_charge_without_and_with_the_hole_e": [-0.21, -1.22], "species'_gain_of_bader_electrons_with_the_hole": 0.68, "range_of_the_like_atoms'_initial-state_shifts_from_this_one_eV": [-0.14, 0.02], "correction_for_the_hole's_images_already_included_eV": -0.05}}, {"line": "C 1s", "atom": "C6", "which_is": "C in C9H15Pt, bonded to 3 H and Pt", "atoms_like_it_with_itself": 2, "bond_lengths_ang": {"H": [1.09, 1.09, 1.09], "Pt": [2.05]}, "height_over_the_clean_face's_outermost_heavy_atom_ang": 4.0, "doubt": "The hole draws much of an electron from the slab, although it lies over 4 Å above the surface. That state may be weak in a spectrum, whose main line would then lie higher.", "binding_energy_eV": {"r²SCAN": 283.91, "RPBE": 283.99, "PBEsol": 283.99}, "shifts": [{"from": "free Pt(MeCp)Me3's C bonded to 3 H and Pt", "eV": {"r²SCAN": 0.35, "RPBE": 0.2, "PBEsol": 0.34}, "initial-state_part_in_r²SCAN_eV": 1.88, "final-state_part_in_r²SCAN_eV": -1.53}], "in_r²SCAN": {"bader_charge_without_and_with_the_hole_e": [-0.07, -1.05], "species'_gain_of_bader_electrons_with_the_hole": 0.67, "correction_for_the_hole's_images_already_included_eV": -0.11}}, {"line": "C 1s", "atom": "C7", "which_is": "C in C9H15Pt, bonded to 3 H and Pt", "atoms_like_it_with_itself": 1, "bond_lengths_ang": {"H": [1.09, 1.09, 1.09], "Pt": [2.05]}, "height_over_the_clean_face's_outermost_heavy_atom_ang": 5.4, "doubt": "The hole draws much of an electron from the slab, although it lies over 4 Å above the surface. That state may be weak in a spectrum, whose main line would then lie higher.", "binding_energy_eV": {"r²SCAN": 284.12, "RPBE": 284.14, "PBEsol": 284.15}, "shifts": [{"from": "free Pt(MeCp)Me3's C bonded to 3 H and Pt", "eV": {"r²SCAN": 0.56, "RPBE": 0.35, "PBEsol": 0.5}, "initial-state_part_in_r²SCAN_eV": 2.37, "final-state_part_in_r²SCAN_eV": -1.81}], "in_r²SCAN": {"bader_charge_without_and_with_the_hole_e": [-0.07, -1.04], "species'_gain_of_bader_electrons_with_the_hole": 0.82, "correction_for_the_hole's_images_already_included_eV": -0.14}}, {"line": "Ir 4f7/2", "atom": "Ir8", "which_is": "surface Ir bonded to O and 9 Ir, and to C of the species", "atoms_like_it_with_itself": 1, "bond_lengths_ang": {"O": [2.06], "Ir": "2.59 to 2.97", "species C": [2.14]}, "height_over_the_clean_face's_outermost_heavy_atom_ang": -1.0, "binding_energy_eV": {"r²SCAN": 60.87, "RPBE": 60.86, "PBEsol": 60.85}, "shifts": [{"from": "the substrate's own line", "eV": {"r²SCAN": 0.06, "RPBE": 0.05, "PBEsol": 0.04}, "initial-state_part_in_r²SCAN_eV": -0.13, "final-state_part_in_r²SCAN_eV": 0.19}], "in_r²SCAN": {"bader_charge_without_and_with_the_hole_e": [0.33, 0.15], "correction_for_the_hole's_images_already_included_eV": 0.0}}, {"line": "Ir 4f7/2", "atom": "Ir9", "which_is": "surface Ir bonded to H and 9 Ir", "atoms_like_it_with_itself": 1, "bond_lengths_ang": {"H": [1.59], "Ir": "2.70 to 2.74"}, "height_over_the_clean_face's_outermost_heavy_atom_ang": -1.2, "binding_energy_eV": {"r²SCAN": 60.43, "RPBE": 60.44, "PBEsol": 60.42}, "shifts": [{"from": "the substrate's own line", "eV": {"r²SCAN": -0.38, "RPBE": -0.37, "PBEsol": -0.39}, "initial-state_part_in_r²SCAN_eV": -0.57, "final-state_part_in_r²SCAN_eV": 0.19}], "in_r²SCAN": {"bader_charge_without_and_with_the_hole_e": [-0.02, -0.21], "correction_for_the_hole's_images_already_included_eV": 0.0}}, {"line": "Ir 4f7/2", "atom": "Ir10", "which_is": "surface Ir bonded to 9 Ir, and to C of the species", "atoms_like_it_with_itself": 1, "bond_lengths_ang": {"Ir": "2.72 to 2.75", "species C": [2.24]}, "height_over_the_clean_face's_outermost_heavy_atom_ang": -1.2, "binding_energy_eV": {"r²SCAN": 60.35, "RPBE": 60.36, "PBEsol": 60.37}, "shifts": [{"from": "the substrate's own line", "eV": {"r²SCAN": -0.46, "RPBE": -0.45, "PBEsol": -0.43}, "initial-state_part_in_r²SCAN_eV": -0.55, "final-state_part_in_r²SCAN_eV": 0.09}], "in_r²SCAN": {"bader_charge_without_and_with_the_hole_e": [0.04, -0.13], "correction_for_the_hole's_images_already_included_eV": 0.0}}], "agreement_of_the_functionals": {"shifts_whose_sign_they_agree_on": 6, "shifts_whose_sign_they_disagree_on": 0, "other_shifts_within_0.1_eV_of_zero_in_one_or_more": 4, "their_mean_span": "0.13 eV, or 35% of the shifts' mean size"}, "clean_face's_top_atoms'_binding_energies_in_r²SCAN_eV": ["Ir bonded to O and 9 Ir, 1.2 Å deep: 60.71", "Ir bonded to 9 Ir, 1.3 Å deep: 60.08", "Ir bonded to 12 Ir, 3.4 Å deep: 60.88"], "structure": {"about": "In Å, with z along the outward normal. The atoms with lines are numbered, and the rest of the species and the slab's nearest atoms follow.", "cell_ang": [[10.844, 0.0, 0.0], [-5.422, 9.391, 0.0], [0.0, 0.0, 24.0]], "atoms": ["Pt1 0.00 0.00 0.00", "C2 -0.19 -0.17 -2.42", "C3 0.41 2.39 -2.41", "C4 -0.40 1.24 -1.99", "C5 -2.09 -0.06 -1.06", "C6 1.73 0.95 0.54", "C7 -0.63 0.39 1.91", "Ir8 0.87 2.19 -4.49", "Ir9 2.36 4.46 -4.69", "Ir10 -0.35 -0.24 -4.65", "C -1.57 1.28 -1.21", "C -1.23 -0.94 -1.72", "H -2.04 2.18 -0.85", "H 1.41 2.39 -1.98", "H -0.08 3.33 -2.16", "H 0.83 -0.57 -2.44", "H -1.33 -2.01 -1.78", "H -3.00 -0.32 -0.54", "H 2.44 0.79 -0.28", "H 2.16 0.57 1.47", "H 1.53 2.02 0.64", "C 0.79 -1.73 0.77", "H 1.37 -2.20 -0.04", "H -0.02 -2.40 1.06", "H 1.43 -1.55 1.62", "H -0.90 1.44 1.96", "H -1.49 -0.25 2.11", "H 0.17 0.18 2.62", "H 2.38 4.48 -3.10", "O 2.45 1.25 -3.53", "O 5.08 6.02 -3.47", "Ir -0.39 4.44 -4.71", "Ir -1.72 2.15 -4.71", "Ir 3.65 6.83 -4.70", "Ir 2.35 2.88 -6.89", "Ir 1.05 6.83 -4.68", "Ir 1.01 5.22 -6.93", "Ir 3.70 5.23 -6.92", "Ir -3.07 -0.31 -4.69", "Ir 5.07 4.39 -4.68", "Ir 1.00 0.55 -6.89", "Ir 3.81 2.15 -4.69", "Ir 1.07 -2.57 -4.69", "O -3.12 1.32 -3.46", "Ir -1.69 0.53 -6.91", "Ir 2.39 -0.36 -4.71", "Ir -0.36 -1.80 -6.91", "Ir -0.34 2.88 -6.88", "O -0.36 6.04 -3.44"]}, "run_times": ["the ground state of a slab in VASP, in PBEsol and then RPBE and then r²SCAN (94 atoms): 2,071 s on 16 vCPUs (AMD EPYC).", "a core hole of a slab in VASP, in PBEsol and then RPBE and then r²SCAN, 10 runs (94 atoms): 1,582 to 3,543 s each on 16 vCPUs (AMD EPYC, Intel Xeon)."]}